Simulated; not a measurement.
{"material": "TiAl₃ on ZnSe(001)", "family": "metallic compounds on III–V and II–VI semiconductors", "design": {"semiconductor": "ZnSe", "face": "(001)", "contact": "TiAl3"}, "name": "TiAl₃ on ZnSe(001)", "semiconductor": "ZnSe", "semiconductor_face": "(001)", "contact": "TiAl3", "contact_structure": "D0₂₂", "contact_space_group": "I4/mmm", "spin": "none, so any magnetic order is left out", "terminating_element": null, "segregated_element": null, "method": "Periodic cells of alternating semiconductor and contact, each with two interfaces and its own orientation of the contact, which takes the strain. The learned potential PET-MAD chose each cell's endings and arrangement. Our DFT code then relaxed all but the semiconductor's middle in r²SCAN (PAW, 480 eV). A barrier joins r²SCAN's Fermi level to the bulk's HSE06 band edges through the electrostatic potential in that middle, with spin–orbit coupling in the valence edge. It and the interface energy are means of the cell's two interfaces. The interface energy is against the bulk semiconductor and the strained contact, whose strain energy is the learned potential's, at the chemical potentials given, which are in the middle of any range that is left free, and against the pure element for any added atoms. That with no reservoir has each cell at the potentials that favour it least, of those that the two crystals allow. A relaxation has settled once its forces are under 0.12 eV/Å and the next step promises under 0.03 eV, or once they are under 0.35 eV/Å and two steps have gained under 0.03 eV.", "check_against_measurements": {"summary": "This method failed its comparison with measurements on such contacts. Against 47 published barriers of cleanly laid contacts on III–V crystals, nearly all pure metals and two on an antimony-covered face, it was 0.30 eV off (root mean square), and 0.19 eV too low on average. The difference between two contacts on one crystal was 0.22 eV off, which is worse than the 0.17 eV of predicting none, though the difference between two semiconductors under one metal did beat that. These compounds, the ordered alloys and interface energies are unchecked. So these values are this method's, and aren't known to be a real contact's.", "properties": {}}, "notes": ["every interface is clean and at 0 K; the search lets the outer 3 to 4 Å of each crystal mix, which for a reactive metal can take up most or all of the contact, as that may be only 11 Å thick", "the search is short and can miss the lowest arrangement, and the barriers have no image lowering or band bending", "the k-mesh is shifted to leave out the zone's centre, so states at a band's very edge aren't sampled; a negative barrier means that the Fermi level lies in the band, and its size is rough", "VASP supplied the band edges' small steps from the k-mesh to the true extrema, and the spin–orbit shift", "the comparison with measurements above has no II–VI crystal; in a separate one, electron barriers on ZnS, ZnTe and CdTe were nearly 0.4 eV too low"], "caution": "Some of these results are doubtful; see the notes after them.", "electron_barrier_eV": 0.84, "hole_barrier_eV": 1.45, "hse06_band_gap_eV": 2.29, "interface_energy_J_per_m2": 0.76, "interface_energy_with_no_reservoir_J_per_m2": 1.43, "values_are": "means over the cells", "cells_without_a_result": 0, "barrier_standard_error_eV": 0.16, "barrier_standard_error_is": "from these cells' scatter", "chemical_potentials_against_the_elements_eV": {"Zn": -0.85, "Se": -0.85, "Ti": -0.87, "Al": -0.29}, "cells": [{"contact_face": "(001)", "contact_strains_percent": [4.8, 4.8], "area_angstrom2": 80.3, "formula": "Al51Se49Ti15Zn40", "electron_barrier_eV": 0.57, "hole_barrier_eV": 1.72, "interface_energy_J_per_m2": 0.54, "k_mesh": [4, 4, 1], "largest_force_eV_per_angstrom": 0.07, "relaxation_settled": true, "thickest_mixed_layer_angstrom": 0.3, "contact_atoms": 66, "contact_atoms_over_3.6_angstrom_from_the_semiconductors": 38, "structure_from_the_learned_potential": {"lattice_angstrom": [[4.007, 8.015, 0.0], [-8.015, 4.007, 0.0], [5.346, 2.288, 39.243]], "species": ["Al", "Al", "Al", "Al", "Ti", "Ti", "Ti", "Al", "Ti", "Ti", "Al", "Se", "Al", "Se", "Al", "Al", "Al", "Al", "Al", "Al", "Se", "Se", "Se", "Se", "Se", "Zn", "Zn", "Zn", "Zn", "Zn", "Se", "Se", "Se", "Se", "Se", "Zn", "Zn", "Zn", "Zn", "Zn", "Se", "Se", "Se", "Se", "Se", "Zn", "Zn", "Zn", "Zn", "Zn", "Se", "Se", "Se", "Se", "Se", "Zn", "Zn", "Zn", "Zn", "Zn", "Se", "Se", "Se", "Se", "Se", "Zn", "Zn", "Zn", "Zn", "Zn", "Se", "Se", "Se", "Se", "Se", "Zn", "Zn", "Zn", "Zn", "Zn", "Se", "Se", "Se", "Se", "Se", "Zn", "Zn", "Zn", "Zn", "Zn", "Se", "Se", "Se", "Se", "Se", "Zn", "Zn", "Zn", "Zn", "Zn", "Se", "Se", "Se", "Se", "Se", "Al", "Al", "Al", "Al", "Al", "Al", "Se", "Al", "Se", "Al", "Ti", "Ti", "Al", "Ti", "Ti", "Ti", "Al", "Al", "Al", "Al", "Al", "Al", "Al", "Al", "Al", "Al", "Al", "Al", "Al", "Al", "Ti", "Ti", "Ti", "Ti", "Ti", "Al", "Al", "Al", "Al", "Al", "Al", "Al", "Al", "Al", "Al", "Al", "Al", "Al", "Al", "Al"], "cartesian_positions_angstrom": [[1.391, 3.953, -15.622], [-4.224, 4.789, -15.619], [-3.483, 10.365, -15.642], [-0.956, 7.07, -15.555], [-3.786, 7.551, -15.439], [-7.023, 5.14, -15.416], [-0.706, 9.928, -15.383], [-1.844, 1.545, -15.404], [1.83, 6.827, -15.277], [-1.486, 4.301, -15.269], [-5.362, 6.471, -13.573], [-5.764, 3.701, -13.58], [-0.071, 2.752, -13.515], [-2.076, 8.438, -13.506], [-2.635, 5.934, -13.519], [-5.03, 9.114, -13.529], [0.248, 5.45, -13.515], [-3.14, 3.141, -13.454], [0.542, 8.264, -13.28], [3.494, 7.933, -13.262], [-4.155, 10.111, -11.418], [-4.001, 5.888, -11.395], [-3.773, 1.941, -11.358], [-0.071, 1.77, -11.283], [-0.024, 6.268, -11.26], [-1.994, 10.017, -10.104], [-6.04, 5.967, -9.921], [1.977, 6.056, -9.883], [-2.035, 6.056, -9.89], [-1.96, 1.981, -9.762], [-5.992, 3.947, -8.567], [-2.018, 8.088, -8.556], [-6.018, 7.998, -8.559], [-1.991, 4.046, -8.492], [2.007, 7.995, -8.404], [-4.018, 8.022, -7.11], [-4.007, 4.009, -7.088], [0.019, 4.011, -7.077], [-7.97, 3.988, -7.061], [-0.038, 8.029, -7.06], [-0.005, 10.033, -5.67], [-4.01, 6.02, -5.694], [-4.004, 10.0, -5.671], [0.011, 2.002, -5.68], [-0.005, 6.013, -5.675], [2.004, 6.011, -4.25], [-2.004, 2.004, -4.25], [-2.004, 6.011, -4.25], [-2.004, 10.018, -4.25], [-6.011, 6.011, -4.25], [2.004, 8.014, -2.834], [-2.004, 4.007, -2.834], [-2.004, 8.014, -2.834], [-6.011, 4.007, -2.834], [-6.011, 8.014, -2.834], [-4.007, 8.014, -1.417], [0.0, 0.0, -1.417], [0.0, 4.007, -1.417], [0.0, 8.014, -1.417], [-4.007, 4.007, -1.417], [-4.007, 10.018, 0.0], [0.0, 2.004, 0.0], [0.0, 6.011, 0.0], [0.0, 10.018, 0.0], [-4.007, 6.011, 0.0], [-2.004, 6.011, 1.417], [-2.004, 10.018, 1.417], [-6.011, 6.011, 1.417], [2.004, 6.011, 1.417], [-2.004, 2.004, 1.417], [-2.004, 8.014, 2.834], [-6.011, 4.007, 2.834], [-6.011, 8.014, 2.834], [2.004, 8.014, 2.834], [-2.004, 4.007, 2.834], [0.0, 4.007, 4.25], [0.0, 8.014, 4.25], [-4.007, 4.007, 4.25], [-4.007, 8.014, 4.25], [0.0, 0.0, 4.25], [0.0, 6.016, 5.674], [0.008, 10.021, 5.694], [-4.011, 6.0, 5.68], [-3.995, 10.023, 5.67], [-0.021, 2.0, 5.671], [2.016, 6.051, 7.059], [-6.032, 5.969, 7.059], [-2.001, 5.993, 7.076], [-2.003, 10.021, 7.086], [-1.998, 2.017, 7.111], [1.982, 4.005, 8.404], [-1.968, 8.004, 8.49], [2.074, 8.03, 8.554], [-2.025, 4.017, 8.56], [-6.074, 3.991, 8.566], [-4.031, 7.976, 9.759], [0.042, 4.041, 9.882], [0.041, 8.048, 9.888], [-4.056, 4.038, 9.922], [4.003, 8.007, 10.103], [0.259, 6.039, 11.262], [-4.241, 6.088, 11.284], [-4.068, 9.787, 11.357], [-0.133, 10.012, 11.395], [0.084, 2.154, 11.409], [-6.098, 6.522, 13.244], [2.249, 5.466, 13.269], [-2.877, 9.148, 13.45], [-0.565, 5.756, 13.514], [-0.906, 3.022, 13.529], [-0.083, 8.652, 13.517], [2.421, 8.087, 13.511], [-3.258, 6.081, 13.515], [-6.318, 3.766, 13.585], [-3.546, 3.362, 13.57], [-1.71, 7.5, 15.263], [0.824, 4.173, 15.27], [-4.465, 7.856, 15.405], [-4.096, 10.721, 15.378], [-4.874, 5.02, 15.415], [-2.467, 1.784, 15.438], [1.052, 6.964, 15.552], [0.343, 1.48, 15.651], [-1.224, 10.235, 15.622], [-2.056, 4.619, 15.626], [-3.296, 6.246, 17.52], [2.338, 5.414, 17.513], [-0.072, 8.615, 17.554], [-6.481, 3.814, 17.558], [-0.877, 3.016, 17.57], [-2.904, 9.032, 17.525], [2.725, 8.202, 17.541], [-3.682, 3.424, 17.579], [-6.045, 6.646, 17.532], [-0.471, 5.811, 17.553], [1.126, 7.015, 19.609], [-1.284, 10.233, 19.637], [0.336, 1.408, 19.628], [-2.07, 4.626, 19.61], [-4.479, 7.825, 19.62], [-1.69, 7.428, 19.61], [-4.089, 10.619, 19.624], [-2.472, 1.809, 19.624], [-4.883, 5.035, 19.632], [0.741, 4.215, 19.632], [-0.474, 5.826, 21.683], [-2.902, 9.012, 21.721], [2.746, 8.225, 21.684], [-3.678, 3.414, 21.676], [-6.077, 6.63, 21.729], [-0.081, 8.623, 21.666], [-6.478, 3.819, 21.693], [-0.853, 3.01, 21.699], [-3.299, 6.262, 21.712], [2.33, 5.396, 21.719]]}, "structure_relaxed_in_r2scan": {"lattice_angstrom": [[4.007, 8.015, 0.0], [-8.015, 4.007, 0.0], [5.36, 2.295, 39.189]], "species": ["Al", "Al", "Al", "Al", "Ti", "Ti", "Ti", "Al", "Ti", "Ti", "Al", "Se", "Al", "Se", "Al", "Al", "Al", "Al", "Al", "Al", "Se", "Se", "Se", "Se", "Se", "Zn", "Zn", "Zn", "Zn", "Zn", "Se", "Se", "Se", "Se", "Se", "Zn", "Zn", "Zn", "Zn", "Zn", "Se", "Se", "Se", "Se", "Se", "Zn", "Zn", "Zn", "Zn", "Zn", "Se", "Se", "Se", "Se", "Se", "Zn", "Zn", "Zn", "Zn", "Zn", "Se", "Se", "Se", "Se", "Se", "Zn", "Zn", "Zn", "Zn", "Zn", "Se", "Se", "Se", "Se", "Se", "Zn", "Zn", "Zn", "Zn", "Zn", "Se", "Se", "Se", "Se", "Se", "Zn", "Zn", "Zn", "Zn", "Zn", "Se", "Se", "Se", "Se", "Se", "Zn", "Zn", "Zn", "Zn", "Zn", "Se", "Se", "Se", "Se", "Se", "Al", "Al", "Al", "Al", "Al", "Al", "Se", "Al", "Se", "Al", "Ti", "Ti", "Al", "Ti", "Ti", "Ti", "Al", "Al", "Al", "Al", "Al", "Al", "Al", "Al", "Al", "Al", "Al", "Al", "Al", "Al", "Ti", "Ti", "Ti", "Ti", "Ti", "Al", "Al", "Al", "Al", "Al", "Al", "Al", "Al", "Al", "Al", "Al", "Al", "Al", "Al", "Al"], "cartesian_positions_angstrom": [[1.398, 3.943, -15.628], [-4.224, 4.805, -15.623], [-3.505, 10.364, -15.655], [-0.964, 7.063, -15.542], [-3.794, 7.574, -15.443], [-7.045, 5.131, -15.424], [-0.739, 9.927, -15.38], [-1.873, 1.55, -15.383], [1.832, 6.83, -15.252], [-1.481, 4.298, -15.281], [-5.395, 6.494, -13.565], [-5.748, 3.728, -13.569], [-0.054, 2.789, -13.5], [-2.079, 8.389, -13.489], [-2.662, 5.917, -13.524], [-5.065, 9.1, -13.503], [0.252, 5.436, -13.484], [-3.17, 3.147, -13.48], [0.506, 8.253, -13.293], [3.498, 7.923, -13.283], [-4.144, 10.133, -11.411], [-3.972, 5.938, -11.362], [-3.767, 1.942, -11.373], [-0.087, 1.756, -11.288], [-0.013, 6.27, -11.224], [-1.988, 10.011, -10.13], [-6.04, 5.951, -9.954], [1.981, 6.039, -9.886], [-2.018, 6.055, -9.88], [-1.96, 1.981, -9.77], [-5.991, 3.942, -8.561], [-2.013, 8.093, -8.537], [-6.014, 7.98, -8.551], [-1.99, 4.038, -8.473], [2.01, 7.992, -8.394], [-4.018, 8.02, -7.118], [-4.012, 4.008, -7.096], [0.026, 4.007, -7.084], [-7.965, 3.985, -7.073], [-0.036, 8.029, -7.067], [-0.004, 10.033, -5.656], [-4.009, 6.018, -5.682], [-4.004, 10.0, -5.66], [0.013, 1.998, -5.669], [-0.004, 6.012, -5.664], [2.004, 6.011, -4.25], [-2.004, 2.004, -4.25], [-2.004, 6.011, -4.25], [-2.004, 10.018, -4.25], [-6.011, 6.011, -4.25], [2.004, 8.014, -2.834], [-2.004, 4.007, -2.834], [-2.004, 8.014, -2.834], [-6.011, 4.007, -2.834], [-6.011, 8.014, -2.834], [-4.007, 8.014, -1.417], [0.0, 0.0, -1.417], [0.0, 4.007, -1.417], [0.0, 8.014, -1.417], [-4.007, 4.007, -1.417], [-4.007, 10.018, 0.0], [0.0, 2.004, 0.0], [0.0, 6.011, 0.0], [0.0, 10.018, 0.0], [-4.007, 6.011, 0.0], [-2.004, 6.011, 1.417], [-2.004, 10.018, 1.417], [-6.011, 6.011, 1.417], [2.004, 6.011, 1.417], [-2.004, 2.004, 1.417], [-2.004, 8.014, 2.834], [-6.011, 4.007, 2.834], [-6.011, 8.014, 2.834], [2.004, 8.014, 2.834], [-2.004, 4.007, 2.834], [0.0, 4.007, 4.25], [0.0, 8.014, 4.25], [-4.007, 4.007, 4.25], [-4.007, 8.014, 4.25], [0.0, 0.0, 4.25], [0.0, 6.015, 5.666], [0.007, 10.02, 5.684], [-4.014, 5.998, 5.671], [-3.993, 10.022, 5.658], [-0.019, 2.001, 5.661], [2.018, 6.045, 7.07], [-6.034, 5.961, 7.076], [-2.005, 5.983, 7.086], [-2.003, 10.022, 7.098], [-1.999, 2.013, 7.122], [1.981, 3.999, 8.399], [-1.974, 7.999, 8.476], [2.08, 8.021, 8.541], [-2.039, 4.009, 8.554], [-6.077, 3.986, 8.565], [-4.03, 7.968, 9.777], [0.027, 4.027, 9.892], [0.042, 8.026, 9.885], [-4.068, 4.033, 9.96], [3.998, 7.996, 10.135], [0.257, 6.021, 11.231], [-4.254, 6.094, 11.298], [-4.069, 9.774, 11.382], [-0.069, 9.979, 11.369], [0.113, 2.136, 11.418], [-6.101, 6.51, 13.295], [2.239, 5.501, 13.301], [-2.863, 9.174, 13.489], [-0.575, 5.753, 13.492], [-0.918, 3.05, 13.515], [-0.092, 8.667, 13.534], [2.382, 8.084, 13.5], [-3.225, 6.059, 13.512], [-6.287, 3.735, 13.577], [-3.527, 3.384, 13.578], [-1.711, 7.485, 15.292], [0.82, 4.176, 15.264], [-4.462, 7.877, 15.394], [-4.098, 10.75, 15.393], [-4.886, 5.033, 15.438], [-2.447, 1.786, 15.457], [1.053, 6.971, 15.553], [0.346, 1.496, 15.669], [-1.208, 10.227, 15.637], [-2.067, 4.609, 15.64], [-3.297, 6.262, 17.52], [2.344, 5.414, 17.509], [-0.077, 8.628, 17.561], [-6.486, 3.821, 17.562], [-0.876, 3.012, 17.573], [-2.907, 9.039, 17.523], [2.729, 8.207, 17.545], [-3.687, 3.421, 17.576], [-6.044, 6.654, 17.532], [-0.462, 5.828, 17.558], [1.12, 7.018, 19.588], [-1.293, 10.245, 19.617], [0.331, 1.41, 19.613], [-2.066, 4.633, 19.596], [-4.48, 7.83, 19.604], [-1.69, 7.434, 19.595], [-4.091, 10.623, 19.602], [-2.477, 1.816, 19.604], [-4.878, 5.038, 19.61], [0.741, 4.213, 19.612], [-0.478, 5.828, 21.644], [-2.912, 9.016, 21.682], [2.738, 8.228, 21.644], [-3.668, 3.422, 21.638], [-6.072, 6.645, 21.701], [-0.074, 8.623, 21.632], [-6.488, 3.829, 21.649], [-0.85, 3.018, 21.66], [-3.301, 6.268, 21.674], [2.326, 5.397, 21.683]]}}, {"contact_face": "(001)", "contact_strains_percent": [4.8, 4.8], "area_angstrom2": 64.2, "formula": "Al46Se36Ti16Zn32", "electron_barrier_eV": 0.97, "hole_barrier_eV": 1.32, "interface_energy_J_per_m2": 0.65, "rough_electron_barriers_at_the_semiconductors_upper_and_lower_faces_from_the_field_in_its_middle_eV": [0.5, 1.44], "k_mesh": [4, 4, 1], "largest_force_eV_per_angstrom": 0.057, "relaxation_settled": true, "thickest_mixed_layer_angstrom": 0.2, "contact_atoms": 62, "contact_atoms_over_3.6_angstrom_from_the_semiconductors": 44, "structure_from_the_learned_potential": {"lattice_angstrom": [[8.015, 0.0, 0.0], [0.0, 8.015, 0.0], [1.98, 4.0, 40.899]], "species": ["Al", "Al", "Al", "Al", "Ti", "Ti", "Ti", "Ti", "Zn", "Al", "Al", "Al", "Al", "Al", "Al", "Se", "Se", "Se", "Se", "Zn", "Zn", "Zn", "Se", "Se", "Se", "Se", "Zn", "Zn", "Zn", "Zn", "Se", "Se", "Se", "Se", "Zn", "Zn", "Zn", "Zn", "Se", "Se", "Se", "Se", "Zn", "Zn", "Zn", "Zn", "Se", "Se", "Se", "Se", "Zn", "Zn", "Zn", "Zn", "Se", "Se", "Se", "Se", "Zn", "Zn", "Zn", "Zn", "Se", "Se", "Se", "Se", "Zn", "Zn", "Zn", "Zn", "Se", "Se", "Se", "Se", "Zn", "Zn", "Zn", "Zn", "Se", "Se", "Se", "Se", "Ti", "Ti", "Ti", "Ti", "Al", "Al", "Al", "Al", "Al", "Al", "Al", "Al", "Al", "Al", "Al", "Al", "Ti", "Ti", "Ti", "Ti", "Al", "Al", "Al", "Al", "Al", "Al", "Al", "Al", "Al", "Al", "Al", "Al", "Ti", "Ti", "Ti", "Ti", "Al", "Al", "Al", "Al", "Al", "Al", "Al", "Al", "Al", "Al", "Al", "Al"], "cartesian_positions_angstrom": [[0.031, 2.014, -15.11], [4.002, 2.014, -15.112], [4.099, 6.021, -15.063], [7.947, 6.021, -15.062], [6.024, 0.087, -14.986], [6.024, 3.937, -14.985], [2.018, 7.974, -14.918], [2.018, 4.065, -14.918], [2.016, 2.012, -13.167], [2.014, 6.018, -13.093], [6.019, 2.011, -13.036], [7.959, 4.039, -12.996], [7.96, 8.002, -12.996], [4.085, 8.001, -12.999], [4.085, 4.038, -13.001], [7.935, 2.008, -11.321], [4.093, 2.007, -11.324], [3.982, 6.012, -11.305], [0.037, 6.015, -11.302], [6.014, 6.013, -9.772], [6.011, 2.005, -9.688], [2.006, 6.011, -9.49], [2.006, 3.831, -8.608], [2.004, 0.179, -8.612], [6.013, 7.995, -8.412], [6.014, 4.031, -8.412], [0.141, 4.014, -7.083], [3.87, 8.01, -7.085], [0.14, 8.008, -7.084], [3.873, 4.015, -7.082], [4.0, 6.013, -5.664], [4.007, 2.004, -5.665], [0.006, 6.011, -5.664], [-0.0, 2.003, -5.666], [6.011, 2.004, -4.25], [6.011, 6.011, -4.25], [2.004, 2.004, -4.25], [2.004, 6.011, -4.25], [6.011, 4.007, -2.834], [6.011, 8.014, -2.834], [2.004, 4.007, -2.834], [2.004, 8.014, -2.834], [0.0, 8.014, -1.417], [0.0, 4.007, -1.417], [4.007, 8.014, -1.417], [4.007, 4.007, -1.417], [0.0, 2.004, 0.0], [0.0, 6.011, 0.0], [4.007, 2.004, 0.0], [4.007, 6.011, 0.0], [2.004, 6.011, 1.417], [2.004, 2.004, 1.417], [6.011, 6.011, 1.417], [6.011, 2.004, 1.417], [2.004, 8.014, 2.834], [2.004, 4.007, 2.834], [6.011, 8.014, 2.834], [6.011, 4.007, 2.834], [4.007, 4.007, 4.25], [4.007, 8.014, 4.25], [0.0, 4.007, 4.25], [0.0, 0.0, 4.25], [4.005, 6.01, 5.68], [4.005, 2.003, 5.68], [-0.003, 6.01, 5.68], [-0.003, 2.003, 5.68], [6.009, 2.003, 7.082], [2.002, 2.003, 7.082], [6.009, 6.01, 7.082], [2.002, 6.01, 7.082], [6.008, -0.001, 8.515], [6.008, 4.006, 8.515], [2.001, -0.001, 8.515], [2.001, 4.006, 8.515], [4.004, 0.001, 9.902], [4.004, 4.008, 9.902], [-0.003, 0.001, 9.902], [-0.003, 4.008, 9.902], [3.999, 2.005, 11.404], [8.006, 2.005, 11.404], [8.006, 6.012, 11.404], [3.999, 6.012, 11.404], [6.001, 2.002, 13.26], [1.993, 2.002, 13.259], [6.001, 6.01, 13.26], [1.994, 6.01, 13.26], [3.997, 0.003, 13.553], [8.004, 4.01, 13.553], [3.997, 4.01, 13.554], [8.004, 0.003, 13.553], [6.002, 0.003, 15.463], [6.002, 4.01, 15.463], [1.995, 4.01, 15.463], [1.995, 0.003, 15.463], [3.997, 2.006, 15.464], [3.997, 6.013, 15.464], [8.004, 6.013, 15.464], [8.004, 2.006, 15.464], [3.998, 0.002, 17.534], [3.998, 4.009, 17.534], [8.006, 0.002, 17.535], [8.006, 4.009, 17.534], [6.0, 6.014, 17.582], [6.0, 2.007, 17.582], [1.994, 6.014, 17.582], [1.994, 2.007, 17.582], [5.997, 0.003, 19.642], [5.997, 4.01, 19.642], [1.995, 0.003, 19.642], [1.995, 4.01, 19.642], [3.996, 6.013, 19.644], [3.996, 2.006, 19.645], [8.003, 6.013, 19.641], [8.003, 2.006, 19.643], [1.995, 2.006, 21.735], [2.001, 6.014, 21.728], [6.001, 2.006, 21.734], [5.995, 6.014, 21.728], [3.996, 0.008, 21.736], [3.996, 4.008, 21.737], [8.004, 0.005, 21.722], [8.004, 4.011, 21.722], [3.998, 2.007, 23.83], [3.997, 6.015, 23.81], [8.004, 2.008, 23.809], [8.006, 6.014, 23.787], [1.991, 0.004, 23.812], [1.991, 4.008, 23.813], [6.002, 0.004, 23.812], [6.002, 4.008, 23.812]]}, "structure_relaxed_in_r2scan": {"lattice_angstrom": [[8.015, 0.0, 0.0], [0.0, 8.015, 0.0], [1.983, 4.003, 40.893]], "species": ["Al", "Al", "Al", "Al", "Ti", "Ti", "Ti", "Ti", "Zn", "Al", "Al", "Al", "Al", "Al", "Al", "Se", "Se", "Se", "Se", "Zn", "Zn", "Zn", "Se", "Se", "Se", "Se", "Zn", "Zn", "Zn", "Zn", "Se", "Se", "Se", "Se", "Zn", "Zn", "Zn", "Zn", "Se", "Se", "Se", "Se", "Zn", "Zn", "Zn", "Zn", "Se", "Se", "Se", "Se", "Zn", "Zn", "Zn", "Zn", "Se", "Se", "Se", "Se", "Zn", "Zn", "Zn", "Zn", "Se", "Se", "Se", "Se", "Zn", "Zn", "Zn", "Zn", "Se", "Se", "Se", "Se", "Zn", "Zn", "Zn", "Zn", "Se", "Se", "Se", "Se", "Ti", "Ti", "Ti", "Ti", "Al", "Al", "Al", "Al", "Al", "Al", "Al", "Al", "Al", "Al", "Al", "Al", "Ti", "Ti", "Ti", "Ti", "Al", "Al", "Al", "Al", "Al", "Al", "Al", "Al", "Al", "Al", "Al", "Al", "Ti", "Ti", "Ti", "Ti", "Al", "Al", "Al", "Al", "Al", "Al", "Al", "Al", "Al", "Al", "Al", "Al"], "cartesian_positions_angstrom": [[0.016, 2.01, -15.134], [4.011, 2.01, -15.135], [4.089, 6.017, -15.072], [7.952, 6.017, -15.072], [6.021, 0.079, -14.987], [6.021, 3.941, -14.987], [2.013, 7.974, -14.936], [2.013, 4.061, -14.936], [2.014, 2.01, -13.232], [2.014, 6.018, -13.135], [6.019, 2.01, -13.035], [7.973, 4.032, -13.016], [7.973, 8.002, -13.016], [4.068, 8.002, -13.017], [4.068, 4.032, -13.018], [7.946, 2.007, -11.311], [4.086, 2.007, -11.312], [3.982, 6.014, -11.291], [0.035, 6.014, -11.291], [6.016, 6.012, -9.785], [6.015, 2.005, -9.703], [2.006, 6.012, -9.507], [2.006, 3.837, -8.59], [2.006, 0.173, -8.591], [6.013, 7.994, -8.406], [6.014, 4.031, -8.406], [0.137, 4.013, -7.082], [3.875, 8.01, -7.083], [0.136, 8.01, -7.082], [3.875, 4.014, -7.082], [4.002, 6.012, -5.654], [4.007, 2.004, -5.655], [0.006, 6.011, -5.654], [0.001, 2.004, -5.655], [6.011, 2.004, -4.25], [6.011, 6.011, -4.25], [2.004, 2.004, -4.25], [2.004, 6.011, -4.25], [6.011, 4.007, -2.834], [6.011, 8.014, -2.834], [2.004, 4.007, -2.834], [2.004, 8.014, -2.834], [0.0, 8.014, -1.417], [0.0, 4.007, -1.417], [4.007, 8.014, -1.417], [4.007, 4.007, -1.417], [0.0, 2.004, 0.0], [0.0, 6.011, 0.0], [4.007, 2.004, 0.0], [4.007, 6.011, 0.0], [2.004, 6.011, 1.417], [2.004, 2.004, 1.417], [6.011, 6.011, 1.417], [6.011, 2.004, 1.417], [2.004, 8.014, 2.834], [2.004, 4.007, 2.834], [6.011, 8.014, 2.834], [6.011, 4.007, 2.834], [4.007, 4.007, 4.25], [4.007, 8.014, 4.25], [0.0, 4.007, 4.25], [0.0, 0.0, 4.25], [4.005, 6.011, 5.68], [4.005, 2.004, 5.68], [-0.002, 6.011, 5.68], [-0.002, 2.004, 5.68], [6.009, 2.004, 7.092], [2.001, 2.004, 7.092], [6.009, 6.011, 7.092], [2.001, 6.011, 7.092], [6.008, 0.0, 8.523], [6.008, 4.007, 8.523], [2.0, 0.0, 8.523], [2.0, 4.007, 8.523], [4.004, 0.001, 9.929], [4.004, 4.009, 9.929], [-0.004, 0.001, 9.93], [-0.004, 4.009, 9.93], [4.0, 2.005, 11.412], [8.008, 2.005, 11.411], [8.008, 6.012, 11.413], [4.0, 6.012, 11.411], [6.003, 2.005, 13.256], [1.995, 2.005, 13.256], [6.001, 6.012, 13.258], [1.997, 6.012, 13.258], [3.998, 0.002, 13.592], [8.005, 4.009, 13.603], [3.998, 4.008, 13.592], [8.005, 0.001, 13.603], [5.998, 0.003, 15.484], [5.998, 4.009, 15.484], [1.995, 4.009, 15.484], [1.995, 0.003, 15.484], [3.997, 2.005, 15.45], [3.997, 6.012, 15.45], [8.004, 6.012, 15.451], [8.004, 2.005, 15.45], [3.997, 0.002, 17.502], [3.997, 4.009, 17.502], [8.004, 0.002, 17.501], [8.004, 4.009, 17.501], [6.0, 6.013, 17.56], [6.0, 2.006, 17.559], [1.994, 6.013, 17.56], [1.994, 2.005, 17.559], [6.002, 0.002, 19.606], [6.002, 4.008, 19.606], [1.992, 0.002, 19.606], [1.992, 4.008, 19.606], [3.997, 6.013, 19.623], [3.997, 2.005, 19.619], [8.004, 6.013, 19.606], [8.004, 2.005, 19.606], [1.993, 2.006, 21.717], [2.0, 6.013, 21.716], [6.0, 2.006, 21.717], [5.994, 6.013, 21.716], [3.997, 0.008, 21.715], [3.997, 4.003, 21.715], [8.004, 0.001, 21.696], [8.004, 4.011, 21.696], [3.997, 2.006, 23.825], [3.997, 6.013, 23.799], [8.004, 2.006, 23.796], [8.004, 6.013, 23.773], [1.989, 0.008, 23.81], [1.99, 4.003, 23.81], [6.004, 0.009, 23.81], [6.004, 4.003, 23.81]]}}, {"contact_face": "(100)", "contact_strains_percent": [4.8, -6.4], "area_angstrom2": 64.2, "formula": "Al40Se36Ti13Zn31", "electron_barrier_eV": 1.23, "hole_barrier_eV": 1.06, "interface_energy_J_per_m2": 0.77, "rough_electron_barriers_at_the_semiconductors_upper_and_lower_faces_from_the_field_in_its_middle_eV": [1.42, 1.04], "k_mesh": [4, 4, 1], "largest_force_eV_per_angstrom": 0.108, "relaxation_settled": true, "thickest_mixed_layer_angstrom": 0.3, "contact_atoms": 53, "contact_atoms_over_3.6_angstrom_from_the_semiconductors": 36, "structure_from_the_learned_potential": {"lattice_angstrom": [[8.015, 0.0, 0.0], [0.0, 8.015, 0.0], [3.981, 0.058, 37.615]], "species": ["Al", "Al", "Al", "Al", "Al", "Al", "Ti", "Ti", "Zn", "Al", "Al", "Ti", "Ti", "Al", "Al", "Al", "Se", "Se", "Se", "Se", "Zn", "Zn", "Zn", "Se", "Se", "Se", "Se", "Zn", "Zn", "Zn", "Zn", "Se", "Se", "Se", "Se", "Zn", "Zn", "Zn", "Zn", "Se", "Se", "Se", "Se", "Zn", "Zn", "Zn", "Zn", "Se", "Se", "Se", "Se", "Zn", "Zn", "Zn", "Zn", "Se", "Se", "Se", "Se", "Zn", "Zn", "Zn", "Zn", "Se", "Se", "Se", "Se", "Zn", "Zn", "Zn", "Zn", "Se", "Se", "Se", "Se", "Zn", "Zn", "Zn", "Se", "Se", "Se", "Se", "Al", "Al", "Al", "Al", "Ti", "Al", "Al", "Al", "Ti", "Ti", "Al", "Al", "Al", "Al", "Al", "Al", "Al", "Al", "Ti", "Ti", "Al", "Al", "Al", "Al", "Al", "Al", "Ti", "Ti", "Al", "Al", "Al", "Al", "Al", "Al", "Ti", "Ti", "Al", "Al"], "cartesian_positions_angstrom": [[0.026, 1.96, -15.08], [4.02, 1.961, -15.081], [0.02, 5.964, -15.075], [4.024, 5.962, -15.076], [6.032, 3.936, -15.024], [2.026, 3.936, -15.006], [6.033, 7.962, -15.029], [2.027, 7.977, -15.01], [6.032, 1.963, -13.276], [6.029, 5.961, -13.237], [2.023, 5.987, -13.211], [0.034, 3.981, -13.137], [4.015, 3.979, -13.135], [2.021, 1.94, -13.133], [8.017, 8.008, -13.036], [4.047, 8.008, -13.036], [0.119, 2.031, -11.399], [3.913, 2.026, -11.395], [0.017, 5.963, -11.338], [3.99, 5.963, -11.339], [2.011, 2.004, -9.741], [2.009, 6.017, -9.722], [6.022, 6.008, -9.42], [6.01, 0.185, -8.62], [6.012, 3.821, -8.615], [2.006, 4.008, -8.414], [2.006, 8.02, -8.412], [4.137, 4.008, -7.088], [4.137, 8.015, -7.085], [7.89, 4.008, -7.087], [7.887, 8.018, -7.086], [4.015, 6.01, -5.673], [4.01, 2.004, -5.666], [-0.009, 6.012, -5.674], [-0.004, 2.005, -5.665], [6.011, 2.004, -4.25], [6.011, 6.011, -4.25], [2.004, 2.004, -4.25], [2.004, 6.011, -4.25], [6.011, 4.007, -2.834], [6.011, 8.014, -2.834], [2.004, 4.007, -2.834], [2.004, 8.014, -2.834], [0.0, 8.014, -1.417], [0.0, 4.007, -1.417], [4.007, 8.014, -1.417], [4.007, 4.007, -1.417], [0.0, 2.004, 0.0], [0.0, 6.011, 0.0], [4.007, 2.004, 0.0], [4.007, 6.011, 0.0], [2.004, 6.011, 1.417], [2.004, 2.004, 1.417], [6.011, 6.011, 1.417], [6.011, 2.004, 1.417], [2.004, 8.014, 2.834], [2.004, 4.007, 2.834], [6.011, 8.014, 2.834], [6.011, 4.007, 2.834], [4.007, 4.007, 4.25], [4.007, 8.014, 4.25], [0.0, 4.007, 4.25], [0.0, 0.0, 4.25], [4.005, 6.011, 5.67], [4.004, 2.003, 5.669], [-0.002, 6.018, 5.66], [-0.002, 1.996, 5.661], [6.018, 1.865, 7.086], [1.991, 6.15, 7.087], [1.991, 1.864, 7.088], [6.02, 6.151, 7.087], [6.072, 4.007, 8.407], [1.941, 4.007, 8.41], [2.154, -0.001, 8.612], [5.85, 0.001, 8.61], [4.008, 4.013, 9.567], [-0.006, 0.001, 9.595], [-0.002, 4.005, 9.888], [8.006, 1.976, 11.272], [8.007, 6.035, 11.269], [4.006, 2.102, 11.298], [4.002, 5.915, 11.302], [6.082, 6.115, 12.921], [1.916, 6.114, 12.924], [6.079, 1.915, 12.927], [1.918, 1.909, 12.926], [3.999, 4.007, 13.005], [4.002, 0.007, 13.025], [6.076, 4.016, 14.735], [1.922, 4.014, 14.738], [5.977, 0.003, 14.91], [2.028, 0.004, 14.909], [8.007, 6.086, 14.931], [8.007, 1.94, 14.932], [3.999, 6.001, 14.951], [3.999, 2.025, 14.953], [5.997, 2.016, 16.808], [2.001, 2.016, 16.809], [5.996, 6.011, 16.811], [2.002, 6.011, 16.811], [4.002, 4.012, 16.806], [-0.006, 4.012, 16.808], [4.0, 0.007, 16.847], [8.007, 0.006, 16.831], [4.0, 6.006, 18.736], [8.007, 6.014, 18.736], [3.998, 2.021, 18.737], [8.008, 2.013, 18.736], [2.0, 0.004, 18.758], [6.006, 0.005, 18.758], [1.998, 4.015, 18.728], [6.003, 4.014, 18.728], [1.998, 2.009, 20.646], [6.003, 2.012, 20.645], [1.998, 6.019, 20.654], [6.003, 6.02, 20.653], [-0.006, 4.013, 20.645], [4.005, 4.014, 20.654], [8.01, 0.007, 20.671], [4.001, 0.007, 20.669]]}, "structure_relaxed_in_r2scan": {"lattice_angstrom": [[8.015, 0.0, 0.0], [0.0, 8.015, 0.0], [3.982, 0.059, 37.611]], "species": ["Al", "Al", "Al", "Al", "Al", "Al", "Ti", "Ti", "Zn", "Al", "Al", "Ti", "Ti", "Al", "Al", "Al", "Se", "Se", "Se", "Se", "Zn", "Zn", "Zn", "Se", "Se", "Se", "Se", "Zn", "Zn", "Zn", "Zn", "Se", "Se", "Se", "Se", "Zn", "Zn", "Zn", "Zn", "Se", "Se", "Se", "Se", "Zn", "Zn", "Zn", "Zn", "Se", "Se", "Se", "Se", "Zn", "Zn", "Zn", "Zn", "Se", "Se", "Se", "Se", "Zn", "Zn", "Zn", "Zn", "Se", "Se", "Se", "Se", "Zn", "Zn", "Zn", "Zn", "Se", "Se", "Se", "Se", "Zn", "Zn", "Zn", "Se", "Se", "Se", "Se", "Al", "Al", "Al", "Al", "Ti", "Al", "Al", "Al", "Ti", "Ti", "Al", "Al", "Al", "Al", "Al", "Al", "Al", "Al", "Ti", "Ti", "Al", "Al", "Al", "Al", "Al", "Al", "Ti", "Ti", "Al", "Al", "Al", "Al", "Al", "Al", "Ti", "Ti", "Al", "Al"], "cartesian_positions_angstrom": [[0.034, 1.964, -15.098], [4.008, 1.962, -15.092], [0.026, 5.957, -15.085], [4.016, 5.959, -15.081], [6.031, 3.927, -15.03], [2.021, 3.933, -14.978], [6.032, 7.962, -15.041], [2.02, 7.981, -15.01], [6.03, 1.929, -13.337], [6.027, 5.981, -13.289], [2.023, 6.013, -13.241], [-0.011, 3.99, -13.085], [4.054, 3.988, -13.085], [2.018, 1.928, -13.157], [8.014, 8.005, -13.077], [4.042, 8.006, -13.074], [0.109, 2.018, -11.405], [3.914, 2.015, -11.401], [0.021, 5.977, -11.321], [3.991, 5.975, -11.318], [2.011, 2.014, -9.745], [2.009, 6.013, -9.727], [6.017, 6.001, -9.398], [6.012, 0.187, -8.628], [6.013, 3.809, -8.611], [2.005, 4.009, -8.408], [2.004, 8.023, -8.419], [4.141, 4.006, -7.079], [4.14, 8.018, -7.086], [7.884, 4.006, -7.078], [7.883, 8.02, -7.085], [4.017, 6.014, -5.676], [4.012, 2.002, -5.665], [-0.009, 6.014, -5.677], [-0.004, 2.003, -5.664], [6.011, 2.004, -4.25], [6.011, 6.011, -4.25], [2.004, 2.004, -4.25], [2.004, 6.011, -4.25], [6.011, 4.007, -2.834], [6.011, 8.014, -2.834], [2.004, 4.007, -2.834], [2.004, 8.014, -2.834], [0.0, 8.014, -1.417], [0.0, 4.007, -1.417], [4.007, 8.014, -1.417], [4.007, 4.007, -1.417], [0.0, 2.004, 0.0], [0.0, 6.011, 0.0], [4.007, 2.004, 0.0], [4.007, 6.011, 0.0], [2.004, 6.011, 1.417], [2.004, 2.004, 1.417], [6.011, 6.011, 1.417], [6.011, 2.004, 1.417], [2.004, 8.014, 2.834], [2.004, 4.007, 2.834], [6.011, 8.014, 2.834], [6.011, 4.007, 2.834], [4.007, 4.007, 4.25], [4.007, 8.014, 4.25], [0.0, 4.007, 4.25], [0.0, 0.0, 4.25], [4.006, 6.014, 5.669], [4.005, 2.001, 5.669], [-0.001, 6.02, 5.662], [-0.002, 1.995, 5.662], [6.018, 1.862, 7.087], [1.992, 6.154, 7.088], [1.992, 1.861, 7.088], [6.019, 6.154, 7.087], [6.072, 4.008, 8.409], [1.938, 4.008, 8.41], [2.156, 0.0, 8.617], [5.852, 0.001, 8.616], [4.005, 4.01, 9.564], [-0.004, -0.001, 9.592], [-0.003, 4.007, 9.893], [8.009, 1.991, 11.308], [8.009, 6.023, 11.307], [4.003, 2.084, 11.293], [4.001, 5.939, 11.292], [6.07, 6.111, 12.936], [1.931, 6.108, 12.939], [6.07, 1.917, 12.94], [1.932, 1.915, 12.939], [4.0, 4.012, 12.973], [4.002, 0.004, 13.022], [6.068, 4.014, 14.761], [1.933, 4.012, 14.763], [5.983, 0.003, 14.894], [2.019, 0.003, 14.895], [8.008, 6.076, 14.952], [8.008, 1.949, 14.954], [4.001, 6.0, 14.955], [4.001, 2.024, 14.956], [6.005, 2.007, 16.817], [1.997, 2.007, 16.818], [6.005, 6.017, 16.82], [1.997, 6.017, 16.82], [4.002, 4.012, 16.765], [-0.007, 4.012, 16.77], [4.001, 0.004, 16.845], [8.008, 0.005, 16.82], [4.003, 6.01, 18.734], [8.006, 6.006, 18.731], [4.0, 2.015, 18.73], [8.009, 2.019, 18.726], [1.987, 0.003, 18.749], [6.015, 0.003, 18.743], [1.992, 4.014, 18.711], [6.01, 4.013, 18.715], [1.995, 2.003, 20.63], [6.006, 2.006, 20.63], [1.996, 6.021, 20.651], [6.006, 6.022, 20.652], [-0.007, 4.013, 20.654], [4.001, 4.014, 20.637], [8.002, 0.004, 20.652], [4.007, 0.004, 20.642]]}}, {"contact_face": "(110)", "contact_strains_percent": [4.8, -0.7], "area_angstrom2": 96.3, "formula": "Al63Se56Ti19Zn48", "electron_barrier_eV": 0.61, "hole_barrier_eV": 1.68, "interface_energy_J_per_m2": 1.06, "k_mesh": [6, 2, 1], "largest_force_eV_per_angstrom": 0.094, "relaxation_settled": true, "thickest_mixed_layer_angstrom": 0.5, "contact_atoms": 82, "contact_atoms_over_3.6_angstrom_from_the_semiconductors": 60, "structure_from_the_learned_potential": {"lattice_angstrom": [[4.007, 4.007, 0.0], [-12.022, 12.022, 0.0], [-4.863, 0.811, 39.49]], "species": ["Al", "Al", "Al", "Ti", "Ti", "Ti", "Ti", "Al", "Al", "Al", "Al", "Al", "Al", "Al", "Al", "Al", "Se", "Al", "Al", "Ti", "Al", "Al", "Se", "Se", "Se", "Se", "Se", "Se", "Zn", "Zn", "Zn", "Zn", "Zn", "Zn", "Se", "Se", "Se", "Se", "Se", "Se", "Zn", "Zn", "Zn", "Zn", "Zn", "Zn", "Se", "Se", "Se", "Se", "Se", "Se", "Zn", "Zn", "Zn", "Zn", "Zn", "Zn", "Se", "Se", "Se", "Se", "Se", "Se", "Zn", "Zn", "Zn", "Zn", "Zn", "Zn", "Se", "Se", "Se", "Se", "Se", "Se", "Zn", "Zn", "Zn", "Zn", "Zn", "Zn", "Se", "Se", "Se", "Se", "Se", "Se", "Zn", "Zn", "Zn", "Zn", "Zn", "Zn", "Se", "Se", "Se", "Se", "Se", "Se", "Zn", "Zn", "Zn", "Zn", "Zn", "Zn", "Se", "Se", "Se", "Se", "Se", "Se", "Zn", "Zn", "Zn", "Zn", "Zn", "Zn", "Se", "Se", "Se", "Se", "Se", "Se", "Al", "Al", "Ti", "Ti", "Al", "Se", "Al", "Al", "Al", "Al", "Al", "Al", "Al", "Al", "Ti", "Ti", "Ti", "Al", "Ti", "Al", "Al", "Al", "Al", "Al", "Al", "Al", "Al", "Al", "Al", "Al", "Al", "Al", "Al", "Al", "Ti", "Ti", "Ti", "Ti", "Al", "Al", "Al", "Al", "Al", "Al", "Al", "Al", "Al", "Al", "Al", "Al", "Ti", "Ti", "Ti", "Ti", "Al", "Al", "Al", "Al", "Al", "Al", "Al", "Al"], "cartesian_positions_angstrom": [[-0.11, 0.18, -15.815], [-7.037, 11.046, -15.76], [-5.976, 6.058, -15.714], [-3.072, 3.159, -15.672], [-4.047, 8.106, -15.66], [1.94, 2.133, -15.631], [-8.968, 9.138, -15.652], [-1.038, 5.13, -15.588], [-7.605, 13.816, -14.477], [-6.418, 8.437, -14.485], [-1.69, 7.656, -14.47], [-9.783, 11.727, -14.406], [-0.668, 2.582, -14.407], [1.508, 4.569, -14.377], [-3.56, 5.547, -14.389], [-4.313, 10.527, -14.321], [-6.244, 11.972, -13.402], [-8.044, 10.143, -13.286], [0.485, 6.875, -13.191], [3.903, 4.11, -13.093], [1.928, 2.107, -12.972], [-4.017, 7.978, -12.95], [-3.952, 5.905, -11.604], [-3.971, 9.959, -11.541], [-0.017, 2.036, -11.382], [-8.14, 14.22, -11.349], [0.054, 5.735, -11.22], [-8.031, 9.606, -11.04], [-5.972, 6.003, -10.092], [-2.039, 6.082, -10.014], [-5.903, 10.011, -9.949], [-6.064, 14.045, -9.836], [1.944, 2.056, -9.798], [-2.036, 2.041, -9.798], [-2.004, 8.054, -8.591], [-5.947, 7.958, -8.577], [-2.009, 4.09, -8.525], [-6.03, 11.988, -8.503], [-10.042, 12.043, -8.471], [2.004, 4.044, -8.418], [-7.978, 7.992, -7.132], [-3.988, 8.005, -7.107], [-0.019, 8.036, -7.112], [-8.009, 11.979, -7.062], [-0.032, 4.05, -7.049], [-12.016, 12.023, -7.019], [-8.011, 9.977, -5.679], [-8.013, 14.002, -5.668], [-4.003, 6.014, -5.683], [-4.002, 10.009, -5.695], [-0.005, 2.028, -5.665], [-0.007, 6.052, -5.672], [-2.004, 10.018, -4.25], [-6.011, 10.018, -4.25], [2.004, 6.011, -4.25], [-2.004, 6.011, -4.25], [-6.011, 14.025, -4.25], [2.004, 2.004, -4.25], [-6.011, 8.014, -2.834], [-6.011, 12.022, -2.834], [-2.004, 4.007, -2.834], [-2.004, 8.014, -2.834], [-10.018, 12.022, -2.834], [2.004, 4.007, -2.834], [0.0, 8.014, -1.417], [-4.007, 8.014, -1.417], [4.007, 4.007, -1.417], [0.0, 4.007, -1.417], [-4.007, 12.022, -1.417], [-8.014, 12.022, -1.417], [-4.007, 6.011, 0.0], [-4.007, 10.018, 0.0], [0.0, 2.004, 0.0], [0.0, 6.011, 0.0], [-8.014, 10.018, 0.0], [-8.014, 14.025, 0.0], [2.004, 6.011, 1.417], [-2.004, 6.011, 1.417], [-6.011, 14.025, 1.417], [2.004, 2.004, 1.417], [-2.004, 10.018, 1.417], [-6.011, 10.018, 1.417], [-2.004, 4.007, 2.834], [-2.004, 8.014, 2.834], [-10.018, 12.022, 2.834], [2.004, 4.007, 2.834], [-6.011, 8.014, 2.834], [-6.011, 12.022, 2.834], [4.007, 4.007, 4.25], [0.0, 4.007, 4.25], [-4.007, 12.022, 4.25], [-8.014, 12.022, 4.25], [0.0, 8.014, 4.25], [-4.007, 8.014, 4.25], [-0.0, 2.004, 5.681], [-0.004, 6.009, 5.667], [-8.018, 10.026, 5.687], [-8.006, 14.022, 5.686], [-3.998, 6.006, 5.663], [-4.031, 10.022, 5.673], [-6.016, 6.025, 7.033], [-1.996, 6.015, 7.069], [1.99, 5.993, 7.067], [-10.008, 13.997, 7.085], [-10.01, 10.044, 7.115], [-6.025, 10.023, 7.116], [-2.064, 8.04, 8.477], [-2.026, 4.0, 8.483], [2.031, 3.988, 8.506], [-6.011, 12.046, 8.522], [-5.984, 7.966, 8.508], [-10.104, 12.051, 8.586], [-4.077, 4.215, 9.807], [0.016, 3.874, 9.818], [-8.064, 12.098, 9.915], [-4.008, 11.899, 9.927], [-4.022, 8.008, 9.976], [-0.078, 0.075, 10.06], [-7.521, 10.001, 10.99], [-0.033, 6.029, 11.029], [-8.111, 14.057, 11.454], [-3.857, 6.009, 11.454], [-3.859, 9.946, 11.504], [-0.254, 2.133, 11.582], [-5.846, 5.911, 12.895], [-0.921, 4.959, 13.001], [-10.077, 13.951, 12.976], [-2.776, 2.858, 13.066], [-7.982, 9.961, 13.242], [-5.814, 12.165, 13.378], [1.623, 4.406, 14.3], [-4.35, 10.188, 14.248], [-7.623, 13.67, 14.265], [-1.291, 7.467, 14.34], [-3.388, 5.341, 14.328], [-9.565, 11.676, 14.38], [-0.427, 2.404, 14.451], [-6.272, 8.304, 14.426], [-6.949, 10.871, 15.586], [-5.916, 5.907, 15.582], [-0.902, 4.945, 15.633], [-3.834, 7.83, 15.565], [-11.912, 11.971, 15.701], [-9.974, 14.029, 15.699], [-8.843, 8.927, 15.704], [-2.872, 2.91, 15.751], [1.609, 4.45, 17.02], [-3.387, 5.421, 17.024], [-4.419, 10.423, 16.976], [-9.422, 11.461, 17.02], [-0.394, 2.437, 17.091], [-1.383, 7.43, 17.014], [-6.386, 8.418, 17.034], [-7.419, 13.45, 16.981], [-11.898, 11.946, 18.385], [-0.887, 4.929, 18.353], [-5.895, 5.921, 18.343], [-6.928, 10.927, 18.335], [-2.894, 2.925, 18.438], [-3.89, 7.934, 18.35], [-8.931, 8.925, 18.361], [-9.901, 13.967, 18.392], [-0.388, 2.431, 19.746], [-1.4, 7.44, 19.719], [-6.414, 8.426, 19.706], [-7.406, 13.441, 19.688], [1.613, 4.433, 19.732], [-3.407, 5.436, 19.721], [-4.411, 10.434, 19.687], [-9.412, 11.444, 19.727], [-9.892, 13.954, 21.089], [-2.896, 2.929, 21.121], [-3.902, 7.93, 21.07], [-8.914, 8.924, 21.069], [-0.897, 4.936, 21.03], [-5.911, 5.93, 21.075], [-6.916, 10.927, 21.034], [-11.901, 11.954, 21.078], [1.598, 4.432, 22.431], [-3.434, 5.449, 22.424], [-4.402, 10.43, 22.383], [-9.401, 11.442, 22.432], [-0.38, 2.421, 22.412], [-1.422, 7.457, 22.407], [-6.41, 8.42, 22.395], [-7.397, 13.412, 22.38]]}, "structure_relaxed_in_r2scan": {"lattice_angstrom": [[4.007, 4.007, 0.0], [-12.022, 12.022, 0.0], [-4.86, 0.83, 39.479]], "species": ["Al", "Al", "Al", "Ti", "Ti", "Ti", "Ti", "Al", "Al", "Al", "Al", "Al", "Al", "Al", "Al", "Al", "Se", "Al", "Al", "Ti", "Al", "Al", "Se", "Se", "Se", "Se", "Se", "Se", "Zn", "Zn", "Zn", "Zn", "Zn", "Zn", "Se", "Se", "Se", "Se", "Se", "Se", "Zn", "Zn", "Zn", "Zn", "Zn", "Zn", "Se", "Se", "Se", "Se", "Se", "Se", "Zn", "Zn", "Zn", "Zn", "Zn", "Zn", "Se", "Se", "Se", "Se", "Se", "Se", "Zn", "Zn", "Zn", "Zn", "Zn", "Zn", "Se", "Se", "Se", "Se", "Se", "Se", "Zn", "Zn", "Zn", "Zn", "Zn", "Zn", "Se", "Se", "Se", "Se", "Se", "Se", "Zn", "Zn", "Zn", "Zn", "Zn", "Zn", "Se", "Se", "Se", "Se", "Se", "Se", "Zn", "Zn", "Zn", "Zn", "Zn", "Zn", "Se", "Se", "Se", "Se", "Se", "Se", "Zn", "Zn", "Zn", "Zn", "Zn", "Zn", "Se", "Se", "Se", "Se", "Se", "Se", "Al", "Al", "Ti", "Ti", "Al", "Se", "Al", "Al", "Al", "Al", "Al", "Al", "Al", "Al", "Ti", "Ti", "Ti", "Al", "Ti", "Al", "Al", "Al", "Al", "Al", "Al", "Al", "Al", "Al", "Al", "Al", "Al", "Al", "Al", "Al", "Ti", "Ti", "Ti", "Ti", "Al", "Al", "Al", "Al", "Al", "Al", "Al", "Al", "Al", "Al", "Al", "Al", "Ti", "Ti", "Ti", "Ti", "Al", "Al", "Al", "Al", "Al", "Al", "Al", "Al"], "cartesian_positions_angstrom": [[-0.13, 0.172, -15.778], [-7.011, 11.023, -15.775], [-5.968, 6.032, -15.698], [-3.092, 3.13, -15.677], [-4.053, 8.096, -15.654], [1.937, 2.099, -15.659], [-8.982, 9.111, -15.622], [-1.045, 5.083, -15.565], [-7.647, 13.805, -14.478], [-6.46, 8.454, -14.522], [-1.653, 7.605, -14.516], [-9.801, 11.713, -14.392], [-0.645, 2.544, -14.441], [1.518, 4.576, -14.36], [-3.563, 5.563, -14.451], [-4.31, 10.515, -14.371], [-6.205, 12.027, -13.405], [-7.999, 10.237, -13.287], [0.566, 6.923, -13.176], [3.893, 4.102, -13.055], [1.906, 2.133, -13.02], [-4.042, 7.966, -12.978], [-3.968, 5.94, -11.561], [-3.977, 9.935, -11.536], [0.026, 2.014, -11.331], [-8.175, 14.181, -11.33], [0.041, 5.741, -11.237], [-8.032, 9.605, -11.05], [-5.984, 6.005, -10.082], [-2.042, 6.102, -10.015], [-5.91, 10.009, -9.965], [-6.081, 14.054, -9.881], [1.953, 2.054, -9.765], [-2.036, 2.039, -9.827], [-2.003, 8.058, -8.562], [-5.959, 7.961, -8.556], [-2.008, 4.088, -8.523], [-6.03, 11.992, -8.505], [-10.037, 12.025, -8.448], [2.002, 4.061, -8.398], [-7.985, 7.992, -7.142], [-3.994, 8.005, -7.109], [-0.013, 8.037, -7.12], [-8.002, 11.973, -7.069], [-0.04, 4.051, -7.056], [-12.016, 12.022, -7.017], [-8.011, 9.974, -5.668], [-8.014, 13.998, -5.656], [-4.002, 6.014, -5.671], [-4.004, 10.01, -5.684], [-0.004, 2.031, -5.652], [-0.007, 6.054, -5.662], [-2.004, 10.018, -4.25], [-6.011, 10.018, -4.25], [2.004, 6.011, -4.25], [-2.004, 6.011, -4.25], [-6.011, 14.025, -4.25], [2.004, 2.004, -4.25], [-6.011, 8.014, -2.834], [-6.011, 12.022, -2.834], [-2.004, 4.007, -2.834], [-2.004, 8.014, -2.834], [-10.018, 12.022, -2.834], [2.004, 4.007, -2.834], [0.0, 8.014, -1.417], [-4.007, 8.014, -1.417], [4.007, 4.007, -1.417], [0.0, 4.007, -1.417], [-4.007, 12.022, -1.417], [-8.014, 12.022, -1.417], [-4.007, 6.011, 0.0], [-4.007, 10.018, 0.0], [0.0, 2.004, 0.0], [0.0, 6.011, 0.0], [-8.014, 10.018, 0.0], [-8.014, 14.025, 0.0], [2.004, 6.011, 1.417], [-2.004, 6.011, 1.417], [-6.011, 14.025, 1.417], [2.004, 2.004, 1.417], [-2.004, 10.018, 1.417], [-6.011, 10.018, 1.417], [-2.004, 4.007, 2.834], [-2.004, 8.014, 2.834], [-10.018, 12.022, 2.834], [2.004, 4.007, 2.834], [-6.011, 8.014, 2.834], [-6.011, 12.022, 2.834], [4.007, 4.007, 4.25], [0.0, 4.007, 4.25], [-4.007, 12.022, 4.25], [-8.014, 12.022, 4.25], [0.0, 8.014, 4.25], [-4.007, 8.014, 4.25], [0.004, 2.003, 5.671], [-0.006, 6.007, 5.658], [-8.02, 10.027, 5.678], [-8.003, 14.02, 5.675], [-3.997, 6.005, 5.652], [-4.03, 10.022, 5.662], [-6.013, 6.023, 7.039], [-1.999, 6.01, 7.083], [1.989, 5.997, 7.068], [-10.003, 13.988, 7.087], [-10.008, 10.036, 7.124], [-6.027, 10.025, 7.121], [-2.065, 8.039, 8.465], [-2.031, 3.99, 8.475], [2.047, 3.985, 8.482], [-6.01, 12.042, 8.519], [-5.988, 7.976, 8.486], [-10.099, 12.041, 8.575], [-4.083, 4.176, 9.84], [0.033, 3.866, 9.81], [-8.068, 12.077, 9.936], [-4.002, 11.893, 9.942], [-4.031, 8.016, 9.98], [-0.076, 0.08, 10.081], [-7.524, 9.986, 11.014], [-0.04, 5.985, 11.037], [-8.089, 14.053, 11.424], [-3.892, 6.029, 11.41], [-3.836, 9.953, 11.517], [-0.254, 2.124, 11.543], [-5.811, 5.91, 12.912], [-0.953, 4.972, 13.03], [-10.065, 14.04, 12.925], [-2.771, 2.848, 13.069], [-8.068, 9.923, 13.266], [-5.87, 12.147, 13.375], [1.624, 4.428, 14.31], [-4.322, 10.183, 14.272], [-7.625, 13.697, 14.274], [-1.246, 7.46, 14.355], [-3.372, 5.305, 14.343], [-9.595, 11.73, 14.331], [-0.432, 2.427, 14.47], [-6.269, 8.341, 14.476], [-6.942, 10.873, 15.552], [-5.907, 5.921, 15.58], [-0.871, 4.966, 15.651], [-3.79, 7.802, 15.547], [-11.928, 11.979, 15.679], [-10.0, 14.06, 15.678], [-8.826, 8.878, 15.719], [-2.867, 2.929, 15.751], [1.616, 4.458, 17.036], [-3.388, 5.431, 17.039], [-4.401, 10.414, 16.984], [-9.435, 11.462, 17.0], [-0.387, 2.441, 17.096], [-1.378, 7.446, 17.015], [-6.374, 8.42, 17.063], [-7.437, 13.452, 16.974], [-11.902, 11.946, 18.378], [-0.884, 4.938, 18.365], [-5.9, 5.934, 18.346], [-6.934, 10.938, 18.309], [-2.891, 2.933, 18.426], [-3.885, 7.941, 18.339], [-8.93, 8.932, 18.369], [-9.907, 13.965, 18.392], [-0.382, 2.43, 19.744], [-1.403, 7.438, 19.715], [-6.417, 8.425, 19.707], [-7.407, 13.44, 19.675], [1.609, 4.426, 19.726], [-3.403, 5.438, 19.724], [-4.416, 10.442, 19.68], [-9.418, 11.447, 19.709], [-9.902, 13.955, 21.097], [-2.9, 2.918, 21.098], [-3.906, 7.932, 21.054], [-8.927, 8.933, 21.064], [-0.904, 4.93, 21.034], [-5.911, 5.928, 21.076], [-6.922, 10.93, 21.022], [-11.91, 11.95, 21.056], [1.602, 4.434, 22.427], [-3.44, 5.437, 22.424], [-4.404, 10.437, 22.358], [-9.395, 11.435, 22.412], [-0.381, 2.427, 22.408], [-1.422, 7.441, 22.387], [-6.421, 8.43, 22.369], [-7.4, 13.405, 22.349]]}}], "notes_on_the_results": {"notes": ["in cells 1, 2, 3 and 4 the two interfaces together are rich in the semiconductor's anions, as the search could choose among a face's endings and add atoms; a real contact with fewer to draw on could have another barrier", "the search could add or remove atoms at the chemical potentials given, as if from a reservoir, and the interface energy includes what that gained; had the two crystals been their only source, with pure elements left over, the same cells would give 1.43 J/m², or less if those elements reacted in turn", "the calculated gap is 0.2 to 0.4 eV narrower than the measured one"]}, "run_times": ["structure search with the learned potential PET-MAD, 6 runs (120 to 186 atoms): 621 to 840 s each on 16 vCPUs (AMD EPYC).", "r²SCAN relaxation in our DFT code, 4 runs (120 to 186 atoms): 140 to 350 s each on 16 vCPUs (Intel Xeon).", "r²SCAN single point in our DFT code (155 atoms): 401 s on 60 vCPUs (Intel Xeon).", "r²SCAN single point in our DFT code, 2 runs (120 to 130 atoms): 228 to 236 s each on 16 vCPUs (Intel Xeon).", "r²SCAN single point in our DFT code (186 atoms): 161 s on 60 vCPUs (AMD EPYC)."]}